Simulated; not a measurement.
{"formula": "ScPd2Zn3", "space_group": "P6/mmm", "property": "optical response and colour of a metal", "method": {"name": "r²SCAN", "program": "dft", "known_error": "In our tests on 21 metals, its reflectance near 633 nm missed the measured one by 4 percentage points in the median, but by 19 to 28 in copper, TiN and AuAl₂, and in an earlier test by 38 in VN."}, "notes": ["The spectrum is that of independent particles, without local fields or spin–orbit coupling. The free electrons' damping isn't calculated, but taken as 0.1 eV. The transitions between bands are smeared by 0.1 eV, and their lifetimes, which would smooth peaks and dips, are left out.", "A reflectance is a flat surface's at normal incidence, and the colour is that of its mirror reflection in daylight. They and ε are means over polarisations. The film is free-standing and has that mean ε, and the sunlight is AM1.5G. The sphere is far smaller than the wavelength, and a value for a range is a mean over photon energy. The dip is the lowest clear local minimum from 390 to 750 nm, and its place is only rough.", "The lowest plasmon is taken as the first energy at which ε₁ rises through zero with an ε₂ under 2, or under 5 if that zero is sharp. The strongest peak of energy loss can lie far higher. Over 8 eV ε₁ often grazes zero, so the plasmon can be many eV wide, and another zero could have counted. Its energy hasn't been tested against measurement."], "structure": {"cell": {"a": 5.071, "c": 4.31}, "sites": [["Sc", "1a", 0, 0, 0], ["Pd", "2c", "1/3", "2/3", 0], ["Zn", "3g", 0.5, 0, 0.5]], "relaxed_in": "r²SCAN", "starting_structure": "a calculated one from the Alexandria database"}, "values": {"unscreened_plasma_energy_of_free_electrons_eV": 6.09, "least_unscreened_plasma_energy_over_polarisations_eV": 5.41, "polarisation_of_plasmon_and_onset": "along c", "lowest_plasmon_eV": 11.86, "interband_onset_eV": null, "reflectance_percent": {"450 nm": 46, "550 nm": 43, "633 nm": 58, "650 nm": 59}, "permittivity_at_633_nm": {"ε1": -5.9, "ε2": 10}, "dip_in_reflectance": {"wavelength_nm": 530, "reflectance_percent": 42}, "interband_ε2": {"0.5 eV": 53, "0.75 eV": 30, "1 eV": 24, "1.25 eV": 20, "1.5 eV": 11, "2 eV": 9.4, "3 eV": 13, "5 eV": 4.4}, "plasmonic_quality_−ε1/ε2_at_633_nm": 0.58, "colour_CIELAB": {"L*": 74, "a*": 10, "b*": 1, "C*": 10}, "sunlight_absorbed_by_an_opaque_piece_percent": 35, "daylight_through_a_10_nm_film_percent": 40, "width_of_hyperbolic_range_eV": 0.0, "absorption_of_a_small_sphere_in_water_um2_per_um3": {"400 to 700 nm": 21, "700 to 1350 nm": 5.0}, "mean_interband_ε2_from_800_to_2500_nm": 25}, "ground_state": {"method": "r²SCAN", "program": "dft", "energy_above_hull_meV_per_atom": 5, "magnetic_order": "none"}, "notes_on_the_results": {"notes": ["The free electrons' plasma energy is 6.09 eV (5.4 across c and 7.3 along c). The plasmon is given for light polarised along c, where the crystal conducts best. That polarisation's ε₁ first rises through zero at 5.22 eV, but with an ε₂ of 3.9 that is too damped to count as a plasmon. With such a loss a zero counts only if its width is under a fifth of its energy, and this one's width is 1.07 eV. The lowest zero that is sharp, or has little loss, is the plasmon at 11.86 eV.", "Up to 8 eV, the mean ε₂ of the transitions between bands has local peaks of 14 at 2.9 eV and 4.1 at 7.2 eV. For light polarised along c, the ε₂ of the transitions between bands is already over 1 at 0.3 eV, the lowest energy that is looked at, so no onset is given. A clear window, in which it stays under 1 just above the plasmon, is looked for only where the plasmon lies under 5 eV.", "At 633 nm, depending on the polarisation, it reflects 56% across c and 61% along c, a contrast of 6 points by the unrounded values.", "Between 0.5 and 5 eV, a small sphere of it in water absorbs with its most prominent peak at 2.16 eV, where its cross-section for each volume is 25 μm² per μm³ and ε is −1.7 + 8.2i for the polarisation that absorbs most. By 5 eV that cross-section has risen further, to 113. The sphere's plasmon needs ε₁ near −3.5 and a small ε₂.", "From 2.25 eV to 2.88 eV, ε₁ is negative for one polarisation and positive for another, and that is the widest of several such stretches. But to count as hyperbolic it has to be larger in size than ε₂ in both, and no such range is 0.05 eV wide. Within that stretch it comes nearest at 2.48 eV, where ε is 2.9 + 11i across c and −4.1 + 12i along c."]}, "run_times": {"this_property": ["r²SCAN single point with independent-particle optics (6 atoms, 810 k-points, 88 bands, k·p interpolation between the k-points): 52 s on 4 vCPUs (AMD EPYC)."]}}